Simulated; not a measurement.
{"film": "amorphous In–Ga oxide (In:Ga = 1:5)", "defect": "one added H", "method": "Plane-wave PAW DFT in VASP 6.6.1, with the potentials In_d, Ga_d_GW, Zn, O and H, at 450 eV, in a periodic amorphous cell of about 72 metal atoms, made self-consistent at the one k-point (¼, ¼, ¼). Each run begins with a rough one in PBEsol, which in a charged cell gives a BRMIX warning, as it starts from neutral atoms. Every run is a single point at a structure that r²SCAN relaxed in our DFT code, in a cell that a learned potential had quenched. A defect's structure is a minimum from a search about one site. It needn't be the lowest there, nor its charge the stable one. The cell has one defect for about 100 O, and a uniform background cancels any charge. Its O are matched to the perfect film's by the least movement, which also names any vacant site, and a distance from the defect is from the nearest of that site and its H. r²SCAN and LAK are meta-GGAs, and HSE06 is a screened hybrid. A quadrupole coupling, as NMR sees it, is C_Q = eQV_zz/h, where V_zz is the largest principal value in size of the electric field gradient at the nucleus, with the atoms at rest and no spin. η is that tensor's asymmetry, from 0 to 1, and near 1 the sign of C_Q means little. Q is 2.85783 for ²H, −25.58 for ¹⁷O, 772 for ¹¹⁵In, 107 for ⁷¹Ga and 122 for ⁶⁷Zn, in mb (Pyykkö, Mol. Phys. 116, 1328, 2018), the last good to 8%. The cores are frozen, so their polarisation is left out. The atoms described are any H, any hydroxyl's O, the nearest metal to any H on metal and, where electrons are trapped, the nearby metal or pair of metals whose spheres gain most s electrons in r²SCAN. Beside an H, those must also match the metals that hold the electrons in our DFT code. If that leaves no O or no metal, the most changed one is added, which is that within 4 Å whose 1s level the defect moves most, up or down. In, Ga and Zn count as bonded to O within 2.65, 2.35 and 2.5 Å, and to H within 2.45, 2.2 and 2.25, and H to O within 1.3.", "film's_making": "The film is modelled by 8 cubic, periodic and stoichiometric cells of 180 atoms, with no surface and no hydrogen of their own. A learned potential cooled each from a melt, at 10 K/ps from 1,900 to 700 K, at no pressure. r²SCAN relaxed the cells to zero pressure, though a cube keeps a shear stress of about 1 GPa, and aged them: it put a vacancy (neutral, and +2) or a proton at each O, or a hydride beside each metal atom, relaxed, undid that and relaxed again, and kept any form that was over 0.04 eV lower with no O–O or metal–metal bond. A wider search can still find lower ones. A sputtered or ALD film isn't made so, and its structure may differ.", "known_errors": "Against PySCF's r²SCAN with all electrons in 11 small molecules, the gradients at In, Ga and Zn were on average 10 to 12% too small with the usual potentials, and 2 to 4% with semicore ones, which free the next s and p shells. With either they were about 4% too small at O, and 3% too large at H. In four cells of amorphous InGaZnO₄, semicore potentials raised In's by 10%, Ga's by 9% and Zn's by 4%. No value here is corrected for that. In five defects' cells with the usual potentials, a cutoff of 600 eV or four k-points moved an element's in r²SCAN by under 1% on average. No larger cell was tried, and no second code has repeated a film.", "lab_check": "Against seven measured couplings of Zn, Ga and O in crystalline oxides and hydroxides, r²SCAN's median miss was 20%, which misses our bar of 15%, LAK's 20% and HSE06's 18%. r²SCAN's were 20 to 26% too small at three Ga, 43% at the one Zn, and up to 17% too large at three O. With semicore potentials, which we tried afterwards, its median miss was 18%. We found none at In or H, or in a film.", "series": "Quadrupole couplings: added H atoms in amorphous In–Ga oxide (In:Ga = 1:5)", "cell": {"name": "cell 2, site 98", "atoms_with_no_defect": "In12 Ga60 O108", "side_Å": 12.98, "film's_density_g/cm³": 5.5}, "charge": "−1", "hydrogen_is": "a hydroxyl", "atoms_within_4_Å_of_the_defect_or_described_below,_by_their_numbers_in_this_cell,_xyz_in_Å": "H 180: 0.00 0.00 0.00; O 134: 0.28 0.83 -0.53; O 81: -0.58 -1.36 0.36; Ga 62: 0.40 0.35 -2.44; Ga 34: 0.34 2.48 0.30; Ga 38: -1.44 -2.03 -1.10; O 98: -0.43 -1.37 -2.51; O 175: 2.07 -0.09 2.09; O 77: 2.10 -0.55 -2.02; Ga 47: -1.69 -1.67 1.76; O 166: -2.53 1.77 0.13; O 167: -0.21 2.34 2.04; Ga 41: -2.59 0.86 -1.52; O 95: -1.20 1.60 -2.58; O 143: -1.46 -0.27 3.00; Ga 36: 3.02 -1.32 -0.66; O 88: 2.23 2.58 0.54; O 107: 2.39 -2.55 0.60; In 8: 0.51 0.50 3.49; O 179: -2.95 -0.95 -1.78; O 119: -3.28 -0.97 1.09; Ga 45: 3.00 1.18 -1.75; O 169: 3.66 0.37 -0.12; Ga 63: 2.15 -1.90 2.37; Ga 12: 3.20 1.23 1.50; O 105: 1.64 1.73 -2.95; In 5: -3.10 0.99 2.08; O 124: 0.08 3.84 -0.94; O 97: 0.64 -2.03 3.39", "about_this_form": ["Its H is bonded as at charge +1, and metals nearby trap the two further electrons. Except in Ga-rich films with no In, such forms nearly always lie over their site's form at +1 in HSE06, even with the Fermi level at the conduction edge.", "The film doesn't go back once this defect is undone, so its changes include a lasting rearrangement."], "nuclei": [{"nucleus": "²H of atom 180", "is": "a hydroxyl's H", "neighbours_(and_how_many_O_each_metal_has)": "nearest O at 1.019 and 1.52 Å; its O has Ga at 1.85 Å (4 O), Ga at 1.97 Å (5 O)", "C_Q_MHz": {"r²SCAN": 0.153, "LAK": 0.15, "HSE06": 0.153}, "η": {"r²SCAN": 0.16, "LAK": 0.16, "HSE06": 0.16}}, {"nucleus": "¹⁷O of atom 134", "is": "a hydroxyl's O", "neighbours_(and_how_many_O_each_metal_has)": "Ga at 1.85 Å (4 O), Ga at 1.97 Å (5 O); H at 1.019 Å", "from_the_defect_Å": 1.02, "in_the_perfect_film": "Ga at 1.85 Å (4 O), Ga at 1.91 Å (5 O), In at 2.11 Å (5 O)", "moved_from_there_Å": 0.23, "in_the_perfect_film_in_r²SCAN": {"C_Q_MHz": 4.98, "η": 0.38}, "C_Q_MHz": {"r²SCAN": 6.61, "LAK": 6.45, "HSE06": 6.73}, "η": {"r²SCAN": 0.42, "LAK": 0.48, "HSE06": 0.41}}, {"nucleus": "¹¹⁵In of atom 8", "is": "a metal with a share of the trapped electrons", "neighbours": "O at 2.18, 2.18, 2.45 and 2.53 Å; nearest metal Ga at 2.67 Å", "from_the_defect_Å": 3.57, "in_the_perfect_film": "O at 2.09, 2.10, 2.11, 2.11 and 2.16 Å; nearest metal Ga at 2.90 Å", "moved_from_there_Å": 2.05, "s_electrons_gained_in_r²SCAN": 0.24, "in_the_perfect_film_in_r²SCAN": {"C_Q_MHz": 145, "η": 0.76}, "C_Q_MHz": {"r²SCAN": -306, "LAK": -324, "HSE06": -324}, "η": {"r²SCAN": 0.93, "LAK": 0.87, "HSE06": 0.91}}], "other_atoms_within_4_Å": {"columns": "the atom (and its neighbours), its distance from the defect in Å, C_Q in MHz in the perfect film in r²SCAN, the same here in r²SCAN, LAK and HSE06, and η here in r²SCAN", "rows": ["O 81 (Ga2, was InGa2) 1.52 4.31 4.20 3.90 4.40 0.54", "Ga 62 (5 O) 2.50 14.9 18.8 19.2 19.3 0.62", "Ga 34 (4 O) 2.52 -18.2 -12.9 -13.1 -13.6 0.89", "Ga 38 (4 O) 2.72 18.4 20.4 20.4 21.4 0.47", "O 98 (Ga3) 2.89 7.00 6.61 6.26 6.78 0.40", "O 175 (InGa2) 2.95 5.70 4.93 4.60 5.16 0.63", "O 77 (Ga3) 2.96 -3.83 -4.13 -3.88 -4.25 0.95", "Ga 47 (4 O, was 5 O) 2.96 -20.1 13.7 13.6 14.1 0.64", "O 166 (InGa2) 3.09 5.27 4.87 4.60 5.04 0.37", "O 167 (InGa2) 3.12 5.65 5.17 4.91 5.30 0.96", "Ga 41 (4 O) 3.12 11.8 12.1 12.2 12.7 0.77", "O 95 (Ga3) 3.26 6.21 6.31 5.97 6.45 0.39", "O 143 (In2Ga2) 3.35 -3.06 2.17 2.16 2.14 0.43", "Ga 36 (4 O) 3.37 -13.0 -14.1 -14.1 -14.7 0.53", "O 88 (Ga3) 3.45 4.01 4.20 3.97 4.32 0.35", "O 107 (Ga3) 3.55 6.45 6.68 6.26 6.88 0.10", "O 179 (Ga3) 3.57 7.40 7.43 7.08 7.59 0.23", "O 119 (In2Ga) 3.59 4.75 4.84 4.61 4.96 0.38", "Ga 45 (5 O) 3.67 25.2 26.2 26.3 27.0 0.28", "O 169 (Ga3) 3.68 4.63 4.28 4.06 4.40 0.31", "Ga 63 (4 O) 3.72 13.3 14.3 14.2 14.9 0.08", "Ga 12 (5 O) 3.75 -8.1 -8.3 -8.4 -8.6 0.21", "O 105 (Ga3) 3.80 4.26 4.02 3.82 4.12 0.35", "In 5 (6 O) 3.86 244 128 126 135 0.88", "O 124 (Ga3) 3.96 6.20 6.56 6.20 6.77 0.18", "O 97 (InGa2, was Ga3) 4.00 4.85 -4.21 -4.01 -4.34 0.38"]}, "run_times": ["r²SCAN ground state, with core levels and field gradients, in VASP, 2 runs (180 to 181 atoms): 553 to 622 s each on 16 vCPUs (Intel Xeon).", "LAK ground state, with core levels and field gradients, in VASP (181 atoms): 805 s on 16 vCPUs (AMD EPYC).", "HSE06 ground state, with core levels and field gradients, in VASP (181 atoms): 2,996 s on 16 vCPUs (Intel Xeon)."]}